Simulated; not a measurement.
{"formula": "LiTlMn2Br6", "space_group": "C2/c", "property": "magnetic ordering temperature, exchange couplings and magnons", "method": {"name": "r²SCAN+U+rVV10 (U = 1.7 eV on Mn) fit to collinear orders' energies, with a classical Monte Carlo", "program": "The DFT code and UppASD 6.0.2", "known_error": "On oxides and fluorides with a U it was mostly too low, and came within a quarter of the measured ordering temperature for 7 of 9 in our first test but only 1 of 11 in a second, where it gave 0.1 to 2 times the measured one, and it was far too high for a ferromagnetic iodide."}, "notes": ["These values belong to the calculated collinear order, which may well not be the real one, and another order would have others.", "The couplings are from the energies of collinear orders, with the relaxed crystal held. 20 runs were made, in cells of up to 40 atoms. The k-meshes have 9 to 18 points.", "The model leaves out anisotropy, which can hold a collinear order against a small gain.", "The Curie–Weiss temperature is much rougher than an ordering temperature, and can have the wrong sign where couplings compete.", "A coupling's neighbours are the number of such pairs that an atom of its first site has, on average.", "With the same couplings, quantum spins S would have mean-field and Curie–Weiss temperatures (S + 1)/S times as large as these classical ones.", "With a U the couplings and magnons may still be too strong. Classical spins order too low, which can hide that in the temperature.", "The values leave out spin–orbit coupling.", "The remaining notes are on the crystal's structure and ground state.", "In our tests on five chlorides and bromides, the gap in r²SCAN with a U was up to 1.5 eV too narrow.", "With spin–orbit coupling a gap in r²SCAN+U+rVV10 is usually too narrow, so it needn't be nearer the real one than the gap without.", "r²SCAN+U+rVV10 can choose the wrong magnetic order, or give one to a crystal that really has none."], "caution": "Some of these results are doubtful; see the notes after them.", "structure": {"cell": {"a": 14.159, "b": 12.345, "c": 7.779, "beta": 111.69}, "sites": [["Li", "4e", 0, 0.1792, 0.25], ["Tl", "4e", 0, 0.8393, 0.25], ["Mn", "8f", 0.1881, 0.4349, 0.7078], ["Br", "8f", 0.128, 0.2669, 0.5242], ["Br", "8f", 0.1214, 0.0553, 0.1608], ["Br", "8f", 0.1291, 0.4082, 0.9798]], "relaxed_in": "r²SCAN+U+rVV10 (U = 1.7 eV on Mn)", "starting_structure": "a calculated one from the Alexandria database"}, "values": {"neel_temperature_K": null, "mean_field_temperature_K": null, "curie_weiss_temperature_K": -53, "model_keeps_the_order": false, "magnon_bandwidth_meV": null, "mean_spins_with_what_they_induce_μB": {"Mn": 5.0}, "chief_couplings": [{"pair": "Mn–Mn", "distance_Å": 4.21, "neighbours": 2, "spins": "opposed", "J_meV": -6.33}, {"pair": "Mn–Mn", "distance_Å": 5.36, "neighbours": 1, "spins": "parallel", "J_meV": -0.11}, {"pair": "Mn–Mn", "distance_Å": 5.6, "neighbours": 1, "spins": "opposed", "J_meV": -0.3}, {"pair": "Mn–Mn", "distance_Å": 6.22, "neighbours": 1, "spins": "parallel", "J_meV": -0.06}, {"pair": "Mn–Mn", "distance_Å": 7.14, "neighbours": 1, "spins": "opposed", "J_meV": -0.19}, {"pair": "Mn–Mn", "distance_Å": 8.11, "neighbours": 2, "spins": "opposed", "J_meV": -0.06}, {"pair": "Mn–Mn", "distance_Å": 8.46, "neighbours": 1, "spins": "parallel", "J_meV": -0.2}]}, "ground_state": {"method": "r²SCAN+U+rVV10", "program": "dft", "energy_above_hull_meV_per_atom": 100, "magnetic_order": "antiferromagnetic"}, "notes_on_the_results": {"notes": ["They are fitted to E = −Σ J e·e over pairs of unit vectors, so a positive J favours parallel spins. There are 11 couplings, out to 8.5 Å, which take in those of longer bonds. Of the couplings, 4 are too small to tell from none, and taken as none. The fit misses the energies by 0.04 meV per spin, where those energies span 13 meV per spin.", "All of one atom's couplings add up to: Mn +12.9 meV. In such a sum each counts as positive where it favours this order. In the model, parallel spins lie 13 meV per spin above this order, with the structure held.", "Cooled in UppASD, the model ends in a spiral or canted state, 0.18 meV per spin below this order. That gain is 2.7% of the cooled state's energy. In that state the Mn–Mn pairs at 8.11 Å that are opposed in this order have a mean cosine of −0.17, and the Mn–Mn pairs at 8.46 Å that are parallel in this order have a mean cosine of −0.99.", "In a classical Monte Carlo (UppASD) the cooled state orders at 11 K, against 51 K in mean field. Since that state isn't the collinear order that was calculated, neither of its temperatures is given as a value. In one direction its order has next to no stiffness, since its layers or chains are hardly coupled or since couplings cancel, and a lone layer or chain of such spins never quite orders. So the Monte Carlo's figure is only an estimate: the temperature at which the order spreads across the finite sample that was simulated, or across one of its layers. Whether and where the real crystal orders would depend on its anisotropy and on quantum fluctuations, which are left out.", "The remaining notes are on the crystal's structure and ground state.", "The crystal's relaxation moved far from the starting structure."]}, "run_times": {"this_property": ["r²SCAN+U+rVV10 single point, 20 runs (spin-polarised): from 9 s (40 atoms, 9 k-points) to 68 s (40 atoms, 12 k-points) on 16 vCPUs, summing to 11 min.", "UppASD, classical Heisenberg Monte Carlo temperature scan with the model's ground state (4 spins and 18 couplings per cell, supercells of some thousands of spins): 2.2 min on 16 vCPUs (AMD EPYC).", "Together these used 3.4 vCPU-hours."]}}